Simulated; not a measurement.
{"formula": "Ti5Rh6Ga", "space_group": "Immm", "property": "electric field gradients and quadrupole couplings", "method": {"name": "r²SCAN", "program": "dft", "known_error": "In our tests on 74 crystals, none a known magnet or with a U, 83 quadrupole couplings lay typically 10% from the measured ones, but small ones can be far off, and in four salts with nearly degenerate d orbitals Fe's Mössbauer splittings were mostly 1.6 to 3 times too large."}, "notes": ["The gradients are for atoms at rest. Vzz is the tensor's principal value of largest size. A coupling is the size of eQVzz/h, for the isotope's tabulated quadrupole moment Q (Stone, IAEA, INDC(NDS)-0833, 2021). A site's number counts its element's sites in the structure's order.", "The gradients are those of the magnetic state, whose order, uneven filling of the orbitals or slight distortion can give a site a gradient or an asymmetry that the structure's symmetry forbids. Where it makes a site's atoms differ, the largest is given. An NQR line leaves out the hyperfine field of that order, which would split it.", "The remaining notes are on the crystal's structure and ground state.", "r²SCAN can give a metal moments that are too large, or that the real one lacks, and can choose the wrong order."], "caution": "Some of these results are doubtful; see the notes after them.", "structure": {"cell": {"a": 4.157, "b": 6.779, "c": 12.353}, "sites": [["Ti", "2a", 0, 0, 0], ["Ti", "4i", 0, 0, 0.3282], ["Ti", "4j", 0.5, 0, 0.1531], ["Rh", "4h", 0, 0.2292, 0.5], ["Rh", "8l", 0, 0.2628, 0.1684], ["Ga", "2d", 0.5, 0, 0.5]], "relaxed_in": "r²SCAN", "starting_structure": "a calculated one from the Alexandria database"}, "values": {"sites": {"Ti1": {"Vzz_1e21_V_per_m2": 1.42, "asymmetry": 0.88, "isotope": "49Ti", "quadrupole_coupling_size_MHz": 8.46, "highest_NQR_line_MHz": 1.66}, "Ti2": {"Vzz_1e21_V_per_m2": -1.82, "asymmetry": 0.2, "isotope": "49Ti", "quadrupole_coupling_size_MHz": 10.8, "highest_NQR_line_MHz": 2.32}, "Ti3": {"Vzz_1e21_V_per_m2": 1.45, "asymmetry": 0.94, "isotope": "49Ti", "quadrupole_coupling_size_MHz": 8.65, "highest_NQR_line_MHz": 1.68}, "Rh1": {"Vzz_1e21_V_per_m2": 1.22, "asymmetry": 0.05}, "Rh2": {"Vzz_1e21_V_per_m2": 3.63, "asymmetry": 0.07}, "Ga": {"Vzz_1e21_V_per_m2": -1.58, "asymmetry": 0.04, "Vzz_axis": "along a", "isotope": "69Ga", "quadrupole_coupling_size_MHz": 6.52, "highest_NQR_line_MHz": 3.26}}}, "ground_state": {"method": "r²SCAN", "program": "dft", "energy_above_hull_meV_per_atom": 20, "magnetic_order": "antiferromagnetic", "kind_of_order_is_decided_in_this_method": false}, "notes_on_the_results": {"notes": ["By Löwdin's projections, Ga's p orbital along the axis of Vzz holds 0.89 electrons, and the two across it 0.88 each on average. These counts move charge from anions to cations, so they compare only between sites with like neighbours, and to about 0.03 electron. In our tests an imbalance of under 0.2 electron followed the gradient poorly.", "At Ti1, Ti2, Ti3, Rh1 and Rh2, a coarser mesh of k-points may change the gradient by up to a quarter, or by 0.04 × 10²¹ V/m² where it is small.", "Where the asymmetry is near 1, Vzz's sign and axis say little.", "The remaining notes are on the crystal's structure and ground state.", "The magnetic order is undecided, since the lowest states are too close to rank with confidence."]}, "run_times": {"this_property": ["r²SCAN single point with electric field gradients, 2 runs (24 atoms, spin-polarised): 55 s (270 k-points) and 1.7 min (560 k-points) on 16 vCPUs (AMD EPYC).", "r²SCAN single point (24 atoms, 240 k-points, spin-polarised): 54 s on 16 vCPUs (AMD EPYC).", "Together these used 56 vCPU-minutes."]}}